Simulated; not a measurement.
{"formula": "Ca7LaN3", "space_group": "P3m1", "property": "Bader charges", "method": {"name": "r²SCAN+rVV10, with Bader's analysis of the density", "program": "our DFT code", "known_error": "In our tests on over 100 crystals, our DFT code's and VASP's mean charges of an element differed by 0.01 e in the median, and by about 0.3 e at most, in perchlorates, where our DFT code's match a calculation with all the electrons."}, "notes": ["Sites are numbered by element in the order of the structure's list, and are given only where an element's atoms differ by 0.05 e or more.", "A Bader charge is not an oxidation state: in a salt it's usually smaller, and in an alloy it also counts how the atoms share the space.", "Our own script averages the atoms' charges, and gives any maximum of the density on a bond between two like atoms of a non-metal or metalloid to those atoms."], "caution": "Some of these results are doubtful; see the notes after them.", "values": {"mean_charges_e": null}, "structure": {"cell": {"a": 7.294, "c": 6.352}, "sites": [["Ca", "1a", 0, 0, 0], ["Ca", "3d", 0.4921, 0.5079, 0.0149], ["Ca", "3d", 0.8426, 0.1574, 0.5779], ["La", "1b", "1/3", "2/3", 0.5851], ["N", "3d", 0.1699, 0.8301, 0.7849]], "relaxed_in": "r²SCAN+rVV10", "starting_structure": "a calculated one from the Alexandria database"}, "ground_state": {"method": "r²SCAN+rVV10", "program": "our DFT code", "energy_above_hull_meV_per_atom": 41, "magnetic_order": "none"}, "notes_on_the_results": {"notes": ["A run for this analysis departs from the ground state's: a moment differs by 0.29 μB. So one of the two isn't converged, or they are in different states. For that reason its figures, which follow, don't count as the crystal's values.", "Bader charges, in e, as each element's mean: Ca +0.97 and N −2.02.", "The density has maxima away from the nuclei, whose 1.91 electrons per formula unit belong to no atom.", "Some are so faint that a small change of the density could remove them. La has +1.19 e with them and about +1.08 without, so its charge is not settled.", "Where an element's atoms differ, their charges by site are: Ca1 +1.31, Ca2 +0.93 and Ca3 +0.90.", "The atoms' regions have mean volumes, in Å³, of: Ca 23.5, La 31.4 and N 21.1. They leave out 11% of the cell, where the density is under 0.001 electrons per bohr³ or belongs to no atom.", "The remaining notes are on the crystal's structure and ground state.", "No moments are counted, by the atomic spheres and the net moment, but the run that gives the ground state's energy is spin-polarised, which the real crystal may not be. Its spin density's absolute value adds up to 0.19 μB per atom. Other results here may be for a state without spin."]}, "run_times": {"this_property": ["Our DFT code, r²SCAN+rVV10 single point with Bader charges (11 atoms, 384 k-points, spin-polarised): 73 s on 16 vCPUs (AMD EPYC)."]}}